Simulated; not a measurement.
{"formula": "Fe3Co5", "space_group": "Fmmm", "property": "electric field gradients and quadrupole couplings", "method": {"name": "r²SCAN", "program": "dft", "known_error": "In our tests on 74 crystals, none a known magnet or with a U, 83 quadrupole couplings lay typically 10% from the measured ones, but small ones can be far off, and in four salts with nearly degenerate d orbitals Fe's Mössbauer splittings were mostly 1.6 to 3 times too large."}, "notes": ["The gradients are for atoms at rest. Vzz is the tensor's principal value of largest size. A coupling is the size of eQVzz/h, for the isotope's tabulated quadrupole moment Q (Stone, IAEA, INDC(NDS)-0833, 2021). A site's number counts its element's sites in the structure's order.", "The gradients are those of the magnetic state, whose order, uneven filling of the orbitals or slight distortion can give a site a gradient or an asymmetry that the structure's symmetry forbids. Where it makes a site's atoms differ, the largest is given. An NQR line leaves out the hyperfine field of that order, which would split it.", "The remaining notes are on the crystal's structure and ground state.", "r²SCAN puts the magnetic metals Cr, Fe and Co too low in energy beside many of their compounds, so one that has been made can seem unstable, most of all where that element is among its competing phases.", "r²SCAN can give a metal moments that are too large, or that the real one lacks, and can choose the wrong order."], "caution": "Some of these results are doubtful; see the notes after them.", "structure": {"cell": {"a": 5.651, "b": 7.989, "c": 8.003}, "sites": [["Fe", "4a", 0, 0, 0], ["Fe", "8d", 0.25, 0, 0.25], ["Co", "4b", 0, 0, 0.5], ["Co", "8c", 0, 0.25, 0.25], ["Co", "8e", 0.25, 0.25, 0]], "relaxed_in": "r²SCAN", "starting_structure": "a calculated one from the Alexandria database"}, "values": {"sites": {"Fe1": {"Vzz_1e21_V_per_m2": 2.17, "asymmetry": 0.97}, "Fe2": {"Vzz_1e21_V_per_m2": -2.4, "asymmetry": 0.33}, "Co1": {"Vzz_1e21_V_per_m2": 2.34, "asymmetry": 0.16, "Vzz_axis": "along b", "isotope": "59Co", "quadrupole_coupling_size_MHz": 23.8, "highest_NQR_line_MHz": 5.09}, "Co2": {"Vzz_1e21_V_per_m2": -2.07, "asymmetry": 0.84, "Vzz_axis": "at 37° to its shortest bond (to Fe)", "isotope": "59Co", "quadrupole_coupling_size_MHz": 21.1, "highest_NQR_line_MHz": 4.17}, "Co3": {"Vzz_1e21_V_per_m2": -2.1, "asymmetry": 0.43, "Vzz_axis": "towards a neighbouring Fe", "isotope": "59Co", "quadrupole_coupling_size_MHz": 21.3, "highest_NQR_line_MHz": 4.47}}}, "ground_state": {"method": "r²SCAN", "program": "dft", "energy_above_hull_meV_per_atom": 53, "magnetic_order": "ferromagnetic"}, "notes_on_the_results": {"notes": ["By Löwdin's projections, Co1's d orbitals hold 7.74 electrons, and dxy + dx²−y² − (dxz + dyz)/2 − dz² is +0.08, with z along the axis of Vzz; Co2's d orbitals hold 7.73 electrons, and dxy + dx²−y² − (dxz + dyz)/2 − dz² is −0.06, with z along the axis of Vzz; Co3's d orbitals hold 7.71 electrons, and dxy + dx²−y² − (dxz + dyz)/2 − dz² is −0.07, with z along the axis of Vzz. These counts move charge from anions to cations, so they compare only between sites with like neighbours, and to about 0.03 electron. A positive imbalance makes Vzz more positive, but uneven p orbitals, which aren't counted, often outweigh it.", "At Fe1 and Fe2, a coarser mesh of k-points may change the gradient by up to a quarter, or by 0.04 × 10²¹ V/m² where it is small.", "Where the asymmetry is near 1, Vzz's sign and axis say little.", "The remaining notes are on the crystal's structure and ground state.", "Another structure of this formula, one from Alexandria in space group Cmmm, lies 39 meV per atom below the crystal."]}, "run_times": {"this_property": ["r²SCAN single point with electric field gradients, 2 runs (8 atoms, spin-polarised): 76 s (13×13×13 k-mesh) and 2.7 min (17×17×17 k-mesh) on 16 vCPUs (Intel Xeon).", "r²SCAN single point (8 atoms, 10×10×10 k-mesh, spin-polarised): 83 s on 16 vCPUs (Intel Xeon).", "Together these used 85 vCPU-minutes."]}}